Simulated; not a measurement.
{"formula": "La2Rh2Ag", "space_group": "P4/mbm", "property": "plasma frequency and Fermi velocity", "method": {"name": "r²SCAN", "program": "The DFT code and BoltzTraP2 26.3.1", "known_error": "In our tests on 28 metals, its plasma frequencies missed the measured ones by 13% in the median and were mostly too high, most of all in the magnets Fe and FeSn, at 1.7 and 2.6 times the measured."}, "notes": ["BoltzTraP2 interpolated the bands from 1530 irreducible k-points. The sums over the Fermi surface are at 300 K, without spin–orbit coupling. The plasma frequency is Drude's, unscreened. All electrons are taken to have one mean free path λ, which isn't calculated. Correlations that make electrons heavier are left out."], "values": {"plasma_frequency_eV": 3.28, "rms_fermi_velocity_1e5_m_per_s": 4.01, "resistivity_times_mean_free_path_1e-16_ohm_m2": 19.6, "lowest_plasma_frequency_eV": 3.18, "highest_plasma_frequency_eV": 3.48, "resistivity_times_mean_free_path_along_best_axis_1e-16_ohm_m2": 17.0, "resistivity_times_mean_free_path_along_worst_axis_1e-16_ohm_m2": 21.3}, "structure": {"cell": {"a": 7.646, "c": 3.872}, "sites": [["La", "4g", 0.171, 0.671, 0], ["Rh", "4h", 0.3647, 0.8647, 0.5], ["Ag", "2b", 0, 0, 0.5]], "relaxed_in": "r²SCAN", "starting_structure": "a calculated one, made by putting other elements into a structure from the Materials Project or the Crystallography Open Database and relaxing it with the learned potential PET-OMat"}, "ground_state": {"method": "r²SCAN", "program": "dft", "energy_above_hull_meV_per_atom": 54, "magnetic_order": "none"}, "notes_on_the_results": {"notes": ["The plasma frequency is 3.18 eV in the ab plane and 3.48 along c, with a root mean square of 3.28. On their own k-mesh, these sums have 0.58 states per eV and atom at the Fermi level.", "The resistivity times λ is 21.3 × 10⁻¹⁶ Ω m² in the ab plane and 17.0 along c, with a harmonic mean of 19.6."]}, "run_times": {"this_property": ["r²SCAN single point with band energies (10 atoms, 192 k-points, bands at 48 k-points): 24 s on 4 vCPUs (AMD EPYC).", "r²SCAN single point with band energies, 9 runs (10 atoms, 192 k-points): from 11 s (bands at 105 k-points) to 34 s (bands at 765 k-points) on 16 vCPUs (AMD EPYC), summing to 3.3 min.", "BoltzTraP2, band interpolation and Boltzmann transport, 5 runs (10 atoms, 8 bands): from 3 s (48 irreducible k-points) to 17 s (1,530 irreducible k-points) on 4 vCPUs (AMD EPYC), summing to 30 s.", "Together these used 56 vCPU-minutes."]}}